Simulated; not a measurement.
{"formula": "NiAsTe", "space_group": "Pmn2_1", "property": "electric field gradients and quadrupole couplings", "method": {"name": "r²SCAN", "program": "our DFT code", "known_error": "In our tests on 74 crystals, 83 quadrupole couplings of various elements lay typically 10% from the measured ones, and within 25% four times in five, though small ones can be far off."}, "notes": ["The gradients are for atoms at rest. Vzz is the tensor's principal value of largest size. A coupling is the size of eQVzz/h, for the isotope's tabulated quadrupole moment Q (Stone, IAEA, INDC(NDS)-0833, 2021).", "Spin–orbit coupling is left out, which can move the gradients at and beside Te. In our tests it moved some heavy elements' by next to nothing, and Bi's in Bi₂Se₃ by over half.", "The gradient at Ni is less sure than the known error says. In our repeats of gradients over 0.3 × 10²¹ V/m² that passed our other checks, our DFT code's and VASP's sizes differed by over a quarter at 17 of 48 sites of Ni and 12 of 44 of Ir, against 4% of all others."], "caution": "Some of these results are doubtful; see the notes after them.", "structure": {"cell": {"a": 3.812, "b": 5.038, "c": 6.072}, "sites": [["As", "2a", 0, 0.0283, 0], ["Ni", "2a", 0, 0.2256, 0.3624], ["Te", "2a", 0, 0.46, 0.7362]], "relaxed_in": "r²SCAN", "starting_structure": "a guess, made by putting other elements into a known structure and scaling its cell"}, "values": {"sites": {"As": {"Vzz_1e21_V_per_m2": 16.9, "asymmetry": 0.15, "Vzz_axis": "towards a neighbouring Te", "isotope": "75As", "quadrupole_coupling_size_MHz": 127, "highest_NQR_line_MHz": 63.9}, "Ni": {"Vzz_1e21_V_per_m2": 2.22, "asymmetry": 0.06, "isotope": "61Ni", "quadrupole_coupling_size_MHz": 8.69, "highest_NQR_line_MHz": 4.35}, "Te": {"Vzz_1e21_V_per_m2": -18.4, "asymmetry": 0.73}}}, "ground_state": {"method": "r²SCAN", "program": "our DFT code", "energy_above_hull_meV_per_atom": 57, "magnetic_order": "none"}, "notes_on_the_results": {"notes": ["Among the atoms of As, Vzz lies along 2 different directions.", "By Löwdin's projections, As's p orbital along the axis of Vzz holds 0.99 electrons, and the two across it 1.26 each on average. These counts move charge from anions to cations, so they compare only between sites with like neighbours, and to about 0.03 electron. In our tests such counts followed large changes of a gradient, but not always those of about 10%.", "At Ni and Te, a coarser mesh of k-points may change the gradient by up to a quarter, or by 0.04 × 10²¹ V/m² where it is small.", "The remaining notes are on the crystal's structure and ground state.", "Another structure of this formula, one built by analogy with a form of FeAsTe, in space group P2_1/c, lies 10 meV per atom below the crystal."]}, "run_times": {"this_property": ["Our DFT code, r²SCAN single point with electric field gradients (6 atoms, 3,360 k-points): 49 s on 16 vCPUs (Intel Xeon).", "Our DFT code, r²SCAN single point with electric field gradients (6 atoms, 1,512 k-points): 2.3 min on 4 vCPUs (Intel Xeon).", "Our DFT code, r²SCAN single point (6 atoms, 756 k-points): 93 s on 4 vCPUs (Intel Xeon).", "Together these used 29 vCPU-minutes."]}}